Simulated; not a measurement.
{"material": "Si₀.₃₇₅Ge₀.₅₃₁₂₅Sn₀.₀₉₃₇₅/Ge on Ge(001)", "family": "junctions of silicon, germanium and tin", "design": {"substrate": "Ge", "face": "001", "first": "Si0.375Ge0.53125Sn0.09375", "second": "Ge"}, "junction": "Si₀.₃₇₅Ge₀.₅₃₁₂₅Sn₀.₀₉₃₇₅/Ge on Ge(001)", "substrate": "Ge", "face": "001", "method": "VASP. Each layer is strained to the substrate's lattice and relaxed in r²SCAN+rVV10. Its band edges are HSE06's, plus the shift that spin–orbit coupling gives the valence edge in r²SCAN. A superlattice of the two, relaxed in r²SCAN, lines them up. An alloy's conduction edge is the centre of its lowest unfolded valley. Its valence edge comes from the centre of its cell's three top levels, split again by the standard three-band formula, with its parents' calculated splitting under this strain and the cell's own strength of spin–orbit coupling.", "check_against_measurements": {"summary": "Against 19 measured junctions on (001), the barrier for holes missed by 0.10 eV on average, which passed narrowly. Most were measured by only one laboratory each, 17 have pure silicon as one side, and only three differ in tin, by up to 10%. The four barriers for electrons all join silicon to alloys with at most 35% germanium, so those in germanium-rich or tin alloys are unchecked, as are junctions of germanium with its tin alloys, the (110) face and the gaps.", "properties": {"barrier for holes": {"bar": "met", "least_change_taken_as_resolved": "0.2 eV"}, "barrier for electrons": {"bar": "missed, with only four measured junctions against the six needed, though those were 0.05 eV off on average", "least_change_taken_as_resolved": "0.2 eV"}}}, "limits": "The atoms are at rest and the interfaces abrupt. Each layer is taken as coherent and uniform, whether or not it could be grown so. This method's gaps are mostly too small, by up to about 0.3 eV in cubic III–V compounds, 0.5 in cubic II–VI ones and 0.9 in ZnO, so it can close a narrow gap that is really open. Against the centre of the top levels in cells of 256 atoms, in r²SCAN without spin–orbit coupling, an alloy's valence edge was mostly within 0.04 eV, but up to 0.12 too low in alloys of very unlike anions, whose highest, partly localised level lay up to 0.18 above it. The small cell also mixes the valleys, so the conduction edge can lie 0.3 eV above the cell's lowest level, and is then uncertain by about 0.1.", "definition": "A barrier is the step in energy that a carrier meets in passing from the first layer into the second, as the mean of the superlattice's two interfaces. For electrons it is the second layer's conduction edge less the first's, and for holes the first layer's valence edge less the second's.", "barriers_eV": {"HSE06": {"electrons": 0.072, "holes": -0.135}, "HSE06 with spin–orbit coupling": {"electrons": 0.072, "holes": -0.139}}, "alignment_as_calculated": "of type II, with electrons in the first layer and holes in the second, whose edges lie 0.64 eV apart, though its smaller barrier is near enough to zero for the method's error to change the type", "first_layer": {"material": "Si0.375Ge0.53125Sn0.09375", "cell": "one special quasirandom structure of 32 atoms", "unstrained_a_by_Vegards_law_A": 5.651, "mean_strain_in_plane_percent": -0.02, "strain_along_growth_axis_percent": -0.18, "mean_tensile_stress_in_plane_GPa": 0.1, "mean_bond_lengths_A": {"Ge–Ge": 2.455, "Ge–Sn": 2.571, "Si–Ge": 2.413, "Si–Si": 2.384, "Si–Sn": 2.531, "Sn–Sn": 2.696}, "band_gap_eV": {"HSE06": 0.875, "HSE06 with spin–orbit coupling": 0.783}, "HSE06_valleys_above_conduction_edge_eV": {"Δ": [0.08, 0.08, 0.0], "X": [0.16, 0.16, 0.07], "L": [0.23, 0.22, 0.15, 0.23], "Γ": [0.75]}, "splitting_of_top_two_valence_bands_from_its_parents_under_this_strain_eV": 0.002, "small_cells_own_highest_level_above_the_valence_edge_eV": 0.05, "structure_before_relaxing": {"cell_A": [[7.99, 0.0, 0.0], [0.0, 7.99, 0.0], [0.0, 0.0, 11.304]], "symbols": ["Ge", "Ge", "Sn", "Ge", "Si", "Si", "Si", "Ge", "Ge", "Si", "Ge", "Ge", "Ge", "Sn", "Ge", "Si", "Si", "Ge", "Ge", "Ge", "Si", "Ge", "Si", "Si", "Ge", "Ge", "Ge", "Si", "Sn", "Si", "Ge", "Si"], "positions_A": [[0.0, 0.0, 0.706], [1.998, 0.0, 2.119], [1.998, 1.998, 3.532], [0.0, 1.998, 4.945], [0.0, 0.0, 6.358], [1.998, 0.0, 7.771], [1.998, 1.998, 9.184], [0.0, 1.998, 10.597], [0.0, 3.995, 0.706], [1.998, 3.995, 2.119], [1.998, 5.993, 3.532], [0.0, 5.993, 4.945], [0.0, 3.995, 6.358], [1.998, 3.995, 7.771], [1.998, 5.993, 9.184], [0.0, 5.993, 10.597], [3.995, 0.0, 0.706], [5.993, 0.0, 2.119], [5.993, 1.998, 3.532], [3.995, 1.998, 4.945], [3.995, 0.0, 6.358], [5.993, 0.0, 7.771], [5.993, 1.998, 9.184], [3.995, 1.998, 10.597], [3.995, 3.995, 0.706], [5.993, 3.995, 2.119], [5.993, 5.993, 3.532], [3.995, 5.993, 4.945], [3.995, 3.995, 6.358], [5.993, 3.995, 7.771], [5.993, 5.993, 9.184], [3.995, 5.993, 10.597]]}, "structure_after_relaxing": {"cell_A": [[7.99, 0.0, 0.0], [0.0, 7.99, 0.0], [0.0, 0.0, 11.282]], "symbols": ["Ge", "Ge", "Sn", "Ge", "Si", "Si", "Si", "Ge", "Ge", "Si", "Ge", "Ge", "Ge", "Sn", "Ge", "Si", "Si", "Ge", "Ge", "Ge", "Si", "Ge", "Si", "Si", "Ge", "Ge", "Ge", "Si", "Sn", "Si", "Ge", "Si"], "positions_A": [[-0.033, -0.04, 0.669], [2.02, -0.081, 1.972], [1.98, 2.006, 3.483], [-0.097, 1.954, 5.022], [0.01, -0.007, 6.415], [2.004, 0.014, 7.756], [2.025, 1.852, 9.248], [-0.004, 1.962, 10.563], [0.019, 4.035, 0.672], [2.008, 4.095, 2.034], [2.012, 6.003, 3.496], [-0.018, 6.04, 4.949], [-0.133, 4.006, 6.349], [1.925, 3.976, 7.873], [1.997, 6.134, 9.278], [-0.018, 6.022, 10.583], [4.032, -0.008, 0.64], [5.974, -0.002, 2.052], [6.005, 1.951, 3.491], [4.086, 1.857, 4.945], [3.982, -0.042, 6.379], [5.986, -0.006, 7.769], [5.979, 1.992, 9.182], [4.01, 1.953, 10.563], [3.98, 4.005, 0.644], [5.985, 4.004, 2.113], [5.967, 6.048, 3.511], [3.996, 6.125, 4.871], [4.112, 4.033, 6.296], [6.056, 3.983, 7.891], [6.008, 5.984, 9.211], [4.027, 6.034, 10.587]]}}, "second_layer": {"material": "Ge", "cell": "four atoms", "unstrained_a_by_Vegards_law_A": 5.65, "mean_strain_in_plane_percent": 0.0, "strain_along_growth_axis_percent": 0.0, "mean_tensile_stress_in_plane_GPa": -0.0, "mean_bond_lengths_A": {"Ge–Ge": 2.447}, "band_gap_eV": {"HSE06": 0.812, "HSE06 with spin–orbit coupling": 0.716}, "HSE06_valleys_above_conduction_edge_eV": {"L": [-0.0, -0.0, 0.0, 0.0], "Γ": [0.09], "Δ": [0.24, 0.24, 0.24], "X": [0.44, 0.44, 0.44]}, "r2SCAN_splitting_of_top_two_valence_bands_eV": 0.0, "structure_before_relaxing": {"cell_A": [[3.995, 0.0, 0.0], [0.0, 3.995, 0.0], [0.0, 0.0, 5.65]], "symbols": ["Ge", "Ge", "Ge", "Ge"], "positions_A": [[0.0, 0.0, 0.706], [1.998, 0.0, 2.119], [1.998, 1.998, 3.531], [0.0, 1.998, 4.944]]}, "structure_after_relaxing": {"cell_A": [[3.995, 0.0, 0.0], [0.0, 3.995, 0.0], [0.0, 0.0, 5.65]], "symbols": ["Ge", "Ge", "Ge", "Ge"], "positions_A": [[0.0, 0.0, 0.706], [1.998, 0.0, 2.119], [1.998, 1.998, 3.531], [0.0, 1.998, 4.944]]}}, "superlattice_before_relaxing": {"cell_A": [[7.99, 0.0, 0.0], [0.0, 7.99, 0.0], [0.0, 0.0, 33.872]], "symbols": ["Ge", "Ge", "Sn", "Ge", "Si", "Si", "Si", "Ge", "Ge", "Si", "Ge", "Ge", "Ge", "Sn", "Ge", "Si", "Si", "Ge", "Ge", "Ge", "Si", "Ge", "Si", "Si", "Ge", "Ge", "Ge", "Si", "Sn", "Si", "Ge", "Si", "Ge", "Ge", "Sn", "Ge", "Ge", "Si", "Ge", "Ge", "Si", "Ge", "Ge", "Ge", "Ge", "Ge", "Ge", "Si", "Ge", "Ge", "Ge", "Ge", "Ge", "Ge", "Ge", "Ge", "Ge", "Ge", "Ge", "Ge", "Ge", "Ge", "Ge", "Ge", "Ge", "Ge", "Ge", "Ge", "Ge", "Ge", "Ge", "Ge", "Ge", "Ge", "Ge", "Ge", "Ge", "Ge", "Ge", "Ge", "Ge", "Ge", "Ge", "Ge", "Ge", "Ge", "Ge", "Ge", "Ge", "Ge", "Ge", "Ge", "Ge", "Ge", "Ge", "Ge"], "positions_A": [[7.958, 7.95, 0.669], [2.02, 7.909, 1.972], [1.98, 2.006, 3.483], [7.893, 1.954, 5.022], [0.01, 7.983, 6.415], [2.004, 0.014, 7.756], [2.025, 1.852, 9.248], [7.986, 1.962, 10.563], [0.019, 4.035, 0.672], [2.008, 4.095, 2.034], [2.012, 6.003, 3.496], [7.972, 6.04, 4.949], [7.857, 4.006, 6.349], [1.925, 3.976, 7.873], [1.997, 6.134, 9.278], [7.972, 6.022, 10.583], [4.032, 7.982, 0.64], [5.974, 7.988, 2.052], [6.005, 1.951, 3.491], [4.086, 1.857, 4.945], [3.982, 7.949, 6.379], [5.986, 7.985, 7.769], [5.979, 1.992, 9.182], [4.01, 1.953, 10.563], [3.98, 4.005, 0.644], [5.985, 4.004, 2.113], [5.967, 6.048, 3.511], [3.996, 6.125, 4.871], [4.112, 4.033, 6.296], [6.056, 3.983, 7.891], [6.008, 5.984, 9.211], [4.027, 6.034, 10.587], [7.958, 7.95, 11.95], [2.02, 7.909, 13.254], [1.98, 2.006, 14.764], [7.893, 1.954, 16.304], [0.019, 4.035, 11.954], [2.008, 4.095, 13.316], [2.012, 6.003, 14.778], [7.972, 6.04, 16.231], [4.032, 7.982, 11.921], [5.974, 7.988, 13.334], [6.005, 1.951, 14.772], [4.086, 1.857, 16.226], [3.98, 4.005, 11.925], [5.985, 4.004, 13.395], [5.967, 6.048, 14.792], [3.996, 6.125, 16.153], [7.99, 7.99, 17.629], [1.998, 7.99, 19.041], [1.998, 1.998, 20.454], [7.99, 1.998, 21.866], [7.99, 7.99, 23.279], [1.998, 7.99, 24.691], [1.998, 1.998, 26.104], [7.99, 1.998, 27.516], [7.99, 7.99, 28.929], [1.998, 7.99, 30.341], [1.998, 1.998, 31.754], [7.99, 1.998, 33.166], [7.99, 3.995, 17.629], [1.998, 3.995, 19.041], [1.998, 5.993, 20.454], [7.99, 5.993, 21.866], [7.99, 3.995, 23.279], [1.998, 3.995, 24.691], [1.998, 5.993, 26.104], [7.99, 5.993, 27.516], [7.99, 3.995, 28.929], [1.998, 3.995, 30.341], [1.998, 5.993, 31.754], [7.99, 5.993, 33.166], [3.995, 7.99, 17.629], [5.993, 7.99, 19.041], [5.993, 1.998, 20.454], [3.995, 1.998, 21.866], [3.995, 7.99, 23.279], [5.993, 7.99, 24.691], [5.993, 1.998, 26.104], [3.995, 1.998, 27.516], [3.995, 7.99, 28.929], [5.993, 7.99, 30.341], [5.993, 1.998, 31.754], [3.995, 1.998, 33.166], [3.995, 3.995, 17.629], [5.993, 3.995, 19.041], [5.993, 5.993, 20.454], [3.995, 5.993, 21.866], [3.995, 3.995, 23.279], [5.993, 3.995, 24.691], [5.993, 5.993, 26.104], [3.995, 5.993, 27.516], [3.995, 3.995, 28.929], [5.993, 3.995, 30.341], [5.993, 5.993, 31.754], [3.995, 5.993, 33.166]]}, "superlattice_after_relaxing": {"cell_A": [[7.99, 0.0, 0.0], [0.0, 7.99, 0.0], [0.0, 0.0, 33.872]], "symbols": ["Ge", "Ge", "Sn", "Ge", "Si", "Si", "Si", "Ge", "Ge", "Si", "Ge", "Ge", "Ge", "Sn", "Ge", "Si", "Si", "Ge", "Ge", "Ge", "Si", "Ge", "Si", "Si", "Ge", "Ge", "Ge", "Si", "Sn", "Si", "Ge", "Si", "Ge", "Ge", "Sn", "Ge", "Ge", "Si", "Ge", "Ge", "Si", "Ge", "Ge", "Ge", "Ge", "Ge", "Ge", "Si", "Ge", "Ge", "Ge", "Ge", "Ge", "Ge", "Ge", "Ge", "Ge", "Ge", "Ge", "Ge", "Ge", "Ge", "Ge", "Ge", "Ge", "Ge", "Ge", "Ge", "Ge", "Ge", "Ge", "Ge", "Ge", "Ge", "Ge", "Ge", "Ge", "Ge", "Ge", "Ge", "Ge", "Ge", "Ge", "Ge", "Ge", "Ge", "Ge", "Ge", "Ge", "Ge", "Ge", "Ge", "Ge", "Ge", "Ge", "Ge"], "positions_A": [[7.983, 7.969, 0.616], [1.999, 7.908, 1.994], [1.975, 2.01, 3.501], [7.891, 1.952, 5.039], [0.011, 7.99, 6.434], [2.004, 0.015, 7.764], [2.023, 1.842, 9.259], [7.984, 1.941, 10.575], [0.003, 4.035, 0.734], [1.998, 4.114, 2.077], [1.999, 6.014, 3.532], [7.967, 6.051, 4.98], [7.855, 4.006, 6.364], [1.925, 3.975, 7.89], [1.994, 6.143, 9.288], [7.97, 6.036, 10.597], [3.996, 7.978, 0.664], [5.987, 7.988, 2.019], [6.008, 1.935, 3.5], [4.086, 1.854, 4.954], [3.98, 7.953, 6.393], [5.986, 7.988, 7.774], [5.982, 1.986, 9.187], [4.016, 1.941, 10.558], [3.985, 4.029, 0.728], [5.984, 4.014, 2.174], [5.975, 6.073, 3.529], [3.997, 6.139, 4.885], [4.114, 4.036, 6.305], [6.057, 3.984, 7.906], [6.012, 5.991, 9.216], [4.032, 6.038, 10.583], [7.947, 7.946, 12.008], [2.051, 7.899, 13.269], [2.007, 2.017, 14.748], [7.91, 1.996, 16.257], [0.023, 4.029, 11.925], [2.013, 4.079, 13.27], [2.047, 5.96, 14.749], [8.002, 5.98, 16.157], [4.046, 7.978, 11.928], [5.946, 7.983, 13.407], [5.982, 2.009, 14.789], [4.074, 2.005, 16.277], [3.98, 3.997, 11.89], [5.985, 3.994, 13.34], [5.954, 5.971, 14.798], [3.993, 5.969, 16.187], [7.978, 7.96, 17.613], [2.003, 7.977, 19.008], [2.004, 1.991, 20.422], [7.99, 1.992, 21.836], [7.994, 7.995, 23.267], [1.995, 7.995, 24.685], [1.994, 1.996, 26.098], [7.991, 2.001, 27.511], [7.989, 7.999, 28.929], [1.996, 7.999, 30.344], [2.003, 2.014, 31.755], [7.996, 2.032, 33.17], [7.977, 4.014, 17.625], [2.0, 3.998, 19.02], [1.997, 5.99, 20.441], [8.001, 5.991, 21.871], [7.994, 3.985, 23.266], [1.996, 3.99, 24.687], [1.994, 5.995, 26.097], [7.988, 5.996, 27.517], [7.99, 3.994, 28.928], [2.009, 3.999, 30.328], [2.007, 5.99, 31.744], [7.969, 5.973, 33.107], [4.01, 7.933, 17.596], [5.99, 7.951, 19.037], [5.988, 1.991, 20.42], [3.996, 1.994, 21.847], [3.992, 7.993, 23.273], [5.995, 7.992, 24.679], [5.995, 1.997, 26.095], [3.993, 1.995, 27.5], [3.994, 8.0, 28.926], [5.99, 8.01, 30.342], [5.982, 2.016, 31.773], [3.982, 1.992, 33.202], [4.012, 4.037, 17.624], [5.994, 4.026, 19.052], [5.995, 5.993, 20.486], [3.985, 5.992, 21.87], [3.992, 3.989, 23.271], [5.994, 3.993, 24.681], [5.995, 5.995, 26.094], [3.996, 6.001, 27.507], [3.991, 3.992, 28.903], [5.978, 3.986, 30.32], [5.979, 5.988, 31.71], [4.013, 6.017, 33.155]]}, "run_times": ["r²SCAN+rVV10 relaxation of a strained layer in VASP, 2 runs (4 to 32 atoms): 76 to 1,949 s each on 16 vCPUs (AMD EPYC, Intel Xeon).", "r²SCAN and HSE06 levels of a strained layer in VASP, 2 runs (4 to 32 atoms): 237 to 2,419 s each on 16 vCPUs (AMD EPYC, Intel Xeon).", "r²SCAN levels of a strained layer, without and with spin–orbit coupling, in VASP, 2 runs (4 to 32 atoms): 44 to 503 s each on 16 vCPUs (AMD EPYC).", "r²SCAN relaxation of the superlattice in VASP (96 atoms): 1,569 s on 60 vCPUs (AMD EPYC)."]}